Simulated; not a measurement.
{"formula": "Ti6TaRh5", "space_group": "Immm", "property": "optical response and colour of a metal", "method": {"name": "r²SCAN", "program": "dft", "known_error": "In our tests on 21 metals, its reflectance near 633 nm missed the measured one by 4 percentage points in the median, but by 19 to 28 in copper, TiN and AuAl₂, and in an earlier test by 38 in VN."}, "notes": ["The spectrum is that of independent particles, without local fields or spin–orbit coupling. The free electrons' damping isn't calculated, but taken as 0.1 eV. The transitions between bands are smeared by 0.1 eV, and their lifetimes, which would smooth peaks and dips, are left out.", "A reflectance is a flat surface's at normal incidence, and the colour is that of its mirror reflection in daylight. They and ε are means over polarisations. The film is free-standing and has that mean ε, and the sunlight is AM1.5G. The sphere is far smaller than the wavelength, and a value for a range is a mean over photon energy. The dip is the lowest clear local minimum from 390 to 750 nm, and its place is only rough.", "The lowest plasmon is taken as the first energy at which ε₁ rises through zero with an ε₂ under 2, or under 5 if that zero is sharp. The strongest peak of energy loss can lie far higher. Over 8 eV ε₁ often grazes zero, so the plasmon can be many eV wide, and another zero could have counted. Its energy hasn't been tested against measurement."], "structure": {"cell": {"a": 4.34, "b": 6.376, "c": 13.016}, "sites": [["Ti", "4g", 0, 0.2504, 0], ["Ti", "8l", 0, 0.2507, 0.333], ["Ta", "2b", 0, 0.5, 0.5], ["Rh", "2c", 0.5, 0.5, 0], ["Rh", "4i", 0, 0, 0.1712], ["Rh", "4j", 0.5, 0, 0.3341]], "relaxed_in": "r²SCAN", "starting_structure": "a calculated one from the Alexandria database"}, "values": {"unscreened_plasma_energy_of_free_electrons_eV": 3.67, "least_unscreened_plasma_energy_over_polarisations_eV": 2.9, "polarisation_of_plasmon_and_onset": "along b", "lowest_plasmon_eV": 12.35, "interband_onset_eV": null, "reflectance_percent": {"450 nm": 48, "550 nm": 62, "633 nm": 65, "650 nm": 65}, "permittivity_at_633_nm": {"ε1": -7.9, "ε2": 30}, "dip_in_reflectance": {"wavelength_nm": 420, "reflectance_percent": 47}, "interband_ε2": {"0.5 eV": 65, "0.75 eV": 54, "1 eV": 51, "1.25 eV": 49, "1.5 eV": 46, "2 eV": 29, "3 eV": 16, "5 eV": 12}, "plasmonic_quality_−ε1/ε2_at_633_nm": 0.27, "colour_CIELAB": {"L*": 83, "a*": -1, "b*": 12, "C*": 12}, "sunlight_absorbed_by_an_opaque_piece_percent": 37, "daylight_through_a_10_nm_film_percent": 19, "width_of_hyperbolic_range_eV": 0.0, "absorption_of_a_small_sphere_in_water_um2_per_um3": {"400 to 700 nm": 13, "700 to 1350 nm": 3.2}, "mean_interband_ε2_from_800_to_2500_nm": 52}, "ground_state": {"method": "r²SCAN", "program": "dft", "energy_above_hull_meV_per_atom": 18, "magnetic_order": "none"}, "notes_on_the_results": {"notes": ["The free electrons' plasma energy is 3.67 eV (3.2 along a, 4.7 along b and 2.9 along c). The plasmon is given for light polarised along b, where the crystal conducts best. That polarisation's ε₁ first rises through zero at 2.70 eV, but with an ε₂ of 15 that is too damped to count as a plasmon. The lowest zero that is sharp, or has little loss, is the plasmon at 12.35 eV.", "Up to 8 eV, the mean ε₂ of the transitions between bands has a local peak of 21 at 3.9 eV. For light polarised along b, the ε₂ of the transitions between bands is already over 1 at 0.3 eV, the lowest energy that is looked at, so no onset is given. A clear window, in which it stays under 1 just above the plasmon, is looked for only where the plasmon lies under 5 eV.", "At 633 nm, depending on the polarisation, it reflects 65% along a, 63% along b and 67% along c, a contrast of 4 points.", "The absorption of a small sphere of it in water has no strong, clear peak between 0.5 and 5 eV, but rises to 42 μm² per μm³ by 5 eV. The sphere's plasmon needs ε₁ near −3.5 and a small ε₂.", "From 0.60 eV to 1.43 eV, ε₁ is negative for one polarisation and positive for another, and that is the widest of several such stretches. But to count as hyperbolic it has to be larger in size than ε₂ in both, and no such range is 0.05 eV wide. Within that stretch it comes nearest at 0.80 eV, where ε is 13 + 61i along a, −16 + 47i along b and 9.1 + 61i along c."]}, "run_times": {"this_property": ["r²SCAN single point with independent-particle optics (12 atoms, 320 k-points, 160-point k-mesh for the optics, 202 bands, k·p interpolation between the k-points): 3.5 min on 4 vCPUs (Intel Xeon 6975P-C)."]}}